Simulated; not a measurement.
{"formula": "Ir12In2Si7", "space_group": "P-6", "property": "electric field gradients and quadrupole couplings", "method": {"name": "r²SCAN", "program": "dft", "known_error": "These runs use's own PAW data, which differ from the ground state's."}, "notes": ["The gradients are for atoms at rest. Vzz is the tensor's principal value of largest size. A coupling is the size of eQVzz/h, for the isotope's tabulated quadrupole moment Q (Stone, IAEA, INDC(NDS)-0833, 2021). A site's number counts its element's sites in the structure's order.", "Spin–orbit coupling is left out, which can move the gradients at and beside Ir and In. In our tests it moved some heavy elements' by next to nothing, and Bi's in Bi₂Se₃ by over half."], "values": {"sites": {"Ir1": {"Vzz_1e21_V_per_m2": -21.0, "asymmetry": 0.42, "Vzz_axis": "at right angles to c", "isotope": "191Ir", "quadrupole_coupling_size_MHz": 414, "highest_NQR_line_MHz": 213}, "Ir2": {"Vzz_1e21_V_per_m2": 2.41, "asymmetry": 0.24, "Vzz_axis": "at right angles to c", "isotope": "191Ir", "quadrupole_coupling_size_MHz": 47.6, "highest_NQR_line_MHz": 24.0}, "Ir3": {"Vzz_1e21_V_per_m2": -18.8, "asymmetry": 0.25, "Vzz_axis": "at right angles to c", "isotope": "191Ir", "quadrupole_coupling_size_MHz": 371, "highest_NQR_line_MHz": 188}, "Ir4": {"Vzz_1e21_V_per_m2": 6.25, "asymmetry": 0.47, "Vzz_axis": "at right angles to c", "isotope": "191Ir", "quadrupole_coupling_size_MHz": 123, "highest_NQR_line_MHz": 63.9}, "In1": {"Vzz_1e21_V_per_m2": -0.93, "asymmetry": 0.0, "isotope": "115In", "quadrupole_coupling_size_MHz": 17.3, "highest_NQR_line_MHz": 2.89}, "In2": {"Vzz_1e21_V_per_m2": -4.03, "asymmetry": 0.0, "isotope": "115In", "quadrupole_coupling_size_MHz": 75.3, "highest_NQR_line_MHz": 12.5}, "Si1": {"Vzz_1e21_V_per_m2": 5.65, "asymmetry": 0.0}, "Si2": {"Vzz_1e21_V_per_m2": -2.1, "asymmetry": 0.63}, "Si3": {"Vzz_1e21_V_per_m2": -2.79, "asymmetry": 0.18}}}, "structure": {"cell": {"a": 9.798, "c": 3.725}, "sites": [["Ir", "3j", 0.1208, 0.4116, 0], ["Ir", "3j", 0.3987, 0.2102, 0], ["Ir", "3k", 0.0444, 0.7846, 0.5], ["Ir", "3k", 0.5315, 0.0858, 0.5], ["In", "1a", 0, 0, 0], ["In", "1d", "1/3", "2/3", 0.5], ["Si", "1e", "2/3", "1/3", 0], ["Si", "3j", 0.0657, 0.6241, 0], ["Si", "3k", 0.2644, 0.0377, 0.5]], "relaxed_in": "r²SCAN", "starting_structure": "a calculated one from the Alexandria database"}, "ground_state": {"method": "r²SCAN", "program": "dft", "energy_above_hull_meV_per_atom": 83, "magnetic_order": "none"}, "notes_on_the_results": {"notes": ["By Löwdin's projections in the DFT code, Ir1's d orbitals hold 8.12 electrons, and dxy + dx²−y² − (dxz + dyz)/2 − dz² is +0.10, with z along the axis of Vzz; Ir3's d orbitals hold 8.11 electrons, and dxy + dx²−y² − (dxz + dyz)/2 − dz² is +0.09, with z along the axis of Vzz; Ir4's d orbitals hold 8.10 electrons, and dxy + dx²−y² − (dxz + dyz)/2 − dz² is −0.10, with z along the axis of Vzz. These counts move charge from anions to cations, so they compare only between sites with like neighbours, and to about 0.03 electron. A positive imbalance makes Vzz more positive, but uneven p orbitals, which aren't counted, often outweigh it.", "The gradient at Ir1, Ir2, Ir3 and Ir4 is less sure than the known error says.", "At In1, In2, Si1, Si2 and Si3, a coarser mesh of k-points may change the gradient by up to a quarter, or by 0.04 × 10²¹ V/m² where it is small."]}, "run_times": {"this_property": ["r²SCAN single point with electric field gradients (21 atoms, 833 k-points): 2.0 min on 4 vCPUs (Intel Xeon).", "r²SCAN single point with electric field gradients on a coarser k-mesh as a check (21 atoms, 325 k-points): 7.1 min on 4 vCPUs (Intel Xeon).", "r²SCAN single point (21 atoms, 325 k-points): 13 s on 16 vCPUs (AMD EPYC).", "Together these used 40 vCPU-minutes."]}}